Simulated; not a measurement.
{"formula": "C15H15NO6S", "space_group": "P-1", "property": "band gap", "method": {"name": "HSE06, without phonons or spin–orbit coupling, but for the values that name the coupling", "program": "dft", "known_error": ""}, "notes": ["Coordinates of k are in the reciprocal axes of the conventional cell."], "structure": {"cell": {"a": 7.616, "b": 9.731, "c": 11.293, "alpha": 67.11, "beta": 74.31, "gamma": 74.65}, "sites": [["C", "2i", 0.0112, 0.0313, 0.1588], ["C", "2i", 0.0196, 0.7946, 0.5993], ["C", "2i", 0.0453, 0.1631, 0.2838], ["C", "2i", 0.1261, 0.6786, 0.3688], ["C", "2i", 0.1745, 0.822, 0.5078], ["C", "2i", 0.238, 0.4843, 0.9323], ["C", "2i", 0.2339, 0.7632, 0.3986], ["C", "2i", 0.2626, 0.5924, 0.9752], ["C", "2i", 0.33, 0.4826, 0.8084], ["C", "2i", 0.3787, 0.6968, 0.8971], ["C", "2i", 0.4019, 0.8142, 0.9434], ["C", "2i", 0.4009, 0.8013, 0.3374], ["C", "2i", 0.4486, 0.5843, 0.7281], ["C", "2i", 0.4545, 0.8861, 0.4017], ["C", "2i", 0.4724, 0.6899, 0.7736], ["H", "2i", -0.0062, 0.1324, 0.0728], ["H", "2i", -0.0172, 0.7372, 0.3664], ["H", "2i", 0.0664, 0.2711, 0.4108], ["H", "2i", 0.0735, 0.0483, 0.8301], ["H", "2i", 0.1241, 0.5663, 0.4439], ["H", "2i", 0.1577, 0.9799, 0.1508], ["H", "2i", 0.1504, 0.402, 0.9941], ["H", "2i", 0.1892, 0.5956, 0.0711], ["H", "2i", 0.188, 0.6641, 0.2744], ["H", "2i", 0.3083, 0.9486, 0.5657], ["H", "2i", 0.3108, 0.81, 0.0371], ["H", "2i", 0.372, 0.9276, 0.872], ["H", "2i", 0.4362, 0.2302, 0.2869], ["H", "2i", 0.455, 0.2021, 0.046], ["H", "2i", 0.518, 0.5815, 0.6313], ["O", "2i", 0.0518, 0.9288, 0.7243], ["O", "2i", 0.1504, 0.2734, 0.841], ["O", "2i", 0.1775, 0.2069, 0.2006], ["O", "2i", 0.2969, 0.4138, 0.6141], ["O", "2i", 0.4004, 0.0666, 0.6271], ["O", "2i", 0.4896, 0.2247, 0.7718], ["N", "2i", 0.3077, 0.8987, 0.5014], ["S", "2i", 0.2956, 0.3504, 0.7522]], "relaxed_in": "r²SCAN+rVV10", "starting_structure": "a measured one from the Crystallography Open Database"}, "values": {"band_gap_eV": 3.41, "gap_type": "indirect", "valence_top_at": "Γ", "conduction_bottom_at": "zone-boundary point k = (0, 0.5, 0.5)", "least_direct_gap_eV": 3.46, "least_direct_gap_at": "Γ", "band_gap_with_spin_orbit_eV": 3.4}, "ground_state": {"method": "r²SCAN+rVV10", "program": "dft", "energy_above_hull_meV_per_atom": 240, "band_gap_eV": 2.65, "magnetic_order": "none"}, "notes_on_the_results": {"notes": ["The gap with spin–orbit coupling is HSE06's, less the 0.01 eV that the coupling takes from the gap in r²SCAN on this structure."]}, "run_times": {"this_property": ["HSE06 single point with band energies (76 atoms, 12 k-points, bands at 6 k-points): 56 s on 32 vCPUs (Intel Xeon).", "r²SCAN single point, 2 runs (76 atoms): 19 s (12 k-points) and 34 s (60 k-points) on 16 vCPUs (Intel Xeon).", "r²SCAN single point with band energies, 2 runs (76 atoms, 12 k-points): 31 s (bands at 94 k-points) and 35 s (bands at 30 k-points) on 16 vCPUs (Intel Xeon).", "r²SCAN+SOC single point with band energies (76 atoms, 12 k-points, with a search for the band edges over many further k-points): 42 s on 16 vCPUs (Intel Xeon).", "Together these used 73 vCPU-minutes.", "Of these, the runs added for a study of the band edges with spin–orbit coupling (methods run: r²SCAN, r²SCAN+SOC) used 43 vCPU-minutes.", "A calculation may also rest on runs that weren't added for it."]}}